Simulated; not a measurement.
{"property": "capture of carriers at a defect's level", "host": "wurtzite AlN", "formula": "AlN", "space_group": "P6_3mc", "defect": "Pt on a site of Al", "symbol": "Pt_Al", "level": "(-2/-3)", "series": ["Capture at the levels of Pt_Al in wurtzite AlN", "Capture at the (-2/-3) level of Pt_Al in wurtzite AlN, alone and with a neighbouring defect", "Capture at the (-2/-3) level of defects on a site of Al in wurtzite AlN", "Capture at the (-2/-3) level of Pt on a cation's site, in several hosts"], "method": "Every value is calculated by DFT, and not measured, in our plane-wave PAW DFT code. Each is under its method's name: the screened hybrid HSE06; DD-r²SCAN, which is r²SCAN with a share of 1/ε∞ = 0.236 of unscreened exact exchange; the middle-range hybrid HISS; or plain r²SCAN, whose gap is too narrow. The cell has 160 sites, on r²SCAN's lattice, with one mean-value k-point and smooth cutoffs centred on 480 eV (HSE06 and HISS) and 570 eV (DD-r²SCAN and r²SCAN). Each charge's start came from a search of many sites, shapes and spins in r²SCAN and HSE06. HSE06 relaxed those starts. To find two states that a downhill path joins, one charge's structure is then given the other charge and relaxed. Each method relaxed both states at those spins, and followed each along the line through the minima, with closed shells kept unpolarised. Lower electronic states were searched for at both minima's structures, and not at the other points. The points take a looser SCF tolerance than the default, which moved a test's energy by under 0.2 meV. Where the carrier leaves its orbital on the defect, the difference of the two curves is extended as a straight line. Levels have Kumagai and Oba's correction (Phys. Rev. B 89, 195205), and count from that method's own band edges. The ions beyond the cell are added, as a second vibration that a point charge displaces, to the relaxation energies, Huang–Rhys factors, light, barriers and cross-sections. Cross-sections follow Alkauskas, Yan and Van de Walle (Phys. Rev. B 90, 075202), on each method's anharmonic curves. All take HSE06's electron–phonon coupling with the bands within 26 meV of the edge, uncorrected for the cell's charge, and a point charge's Sommerfeld factor at HSE06's harmonic mean mass. That analysis is by our own code. There is no spin–orbit coupling, dispersion term, vibrational entropy or narrowing of the gap by vibrations.", "lab_check": {"result": "This kind missed most of the marks that were set before it was compared with measurements. Only its levels passed. The figures are HSE06's, mostly for Si, Ge and GaN, and no gate oxide or silicon nitride was checked.", "levels": "Passed in HSE06 and DD-r²SCAN, and missed in the other two. 55 of 57 were found, and missed by 0.13 eV on average (10% of the gap), and by up to 0.67. DD-r²SCAN's missed by 0.13, HISS's by 0.18 and r²SCAN's by 0.28. Differences within a host missed by 0.14 eV, which is 90% of their mean size, though those over 0.2 eV had the right sign in 93% of pairs. The only three in oxides (Ga₂O₃ and ZnO) were all about 0.4 eV too shallow (34 to 71% of their depth). HSE06's gaps of GaN and AlN are 8% too narrow, and the other hybrids' 5 to 16% too wide. Oxides' gaps may be further off.", "relaxation_energies": "Missed. 20 were too large by 0.17 eV on average (53% of the measured mean), as an offset and not a factor, and the other hybrids' were larger still. In GaN about 0.07 eV of that comes from how the measured ones are defined. Changes within a host were good to 28%, and those over 0.1 eV had the right sign in 96% of pairs. Ten phonon energies were 37% too low, largely as they leave out the ions beyond the cell.", "light": "Missed. All 16 energies were too low, by 0.45 eV on average (17%; DD-r²SCAN's missed by 12% and HISS's by 11%) and by up to 1.3 in ZnO, though changes over 0.2 eV within a host all had the right sign. Ten widths in GaN were within 11% on average, but their order was unreliable.", "cross_sections": "Missed badly. 30 of 44 got a value. The 16 that release under three times their relaxation energy were off by a median factor of 10, and by up to 10⁵. The other 14 were off by a median factor of about 6,000, and by up to 10¹⁰ or more, nearly all too low, as were all 7 at attractive centres.", "barriers": "Missed. The cross-sections' own had a value for only 11, which missed by 0.02 eV on average, or as much as their size. Of the 16 classical barriers on the curves, 8 were under 0.1 eV, and the rest were 0.12 to 2.3 eV. So a high barrier or a small cross-section here doesn't show that the real capture is slow."}, "known_error": "A random sample, of 69 levels of 25 defects, was repeated in HSE06 in a cell about twice as large, at one k-point. In gaps over 2 eV the levels moved by 0.3% of the gap on average, the relaxation energies by 1.5% of their mean and the barriers by 5% of theirs. In narrower gaps those were 1.3%, 7% and 27%, the last mostly in a few cases. Cross-sections typically moved under twofold, but at worst by over 10⁵ (in Ge). By the later, fuller set of those repeats, about one in nine distances between the minima, and one in seven Huang–Rhys factors, moved by 10% or more. Searching 26 crossings in all coordinates changed their barriers by about 20% of their mean, and lowered 5 by over 0.1 eV. In a small cell, VASP's HSE06 repeated 172 sums of the two relaxation energies to 0.3% of their mean in the wider gaps, and to 0.5% in the narrower. In one more it ended in another electronic state, and was 55% higher. A barrier that rests on an extended curve is rough. Searching 47 defects again, with three times the random moves, found a state that was over 0.1 eV lower at 5 of their 154 stable charges (3%), all in oxides.", "definitions": "Q is the mass-weighted distance along the straight line from the higher charge's minimum (x = 0) to the lower's (x = 1). A charge's relaxation energy is its energy at the other's structure above its own minimum. Its phonon energy is from the cell's curvature along Q about that minimum, and its Huang–Rhys factor counts the phonons in its relaxation. A barrier on the curves is the least classical energy at which the two states meet, with the carrier at its band's edge. Tunnelling or a crossing off the line can make a real activation energy far lower, and a repulsive centre's field adds to it. Marcus's is (released − λ)²/4λ, for the mean relaxation energy λ, where the two are within twofold. A capture is inverted if it releases more than the final charge's relaxation energy. Light's energies are vertical ones, between the level and that band's edge. They're given where they lie in the gap and both charges keep the carrier on the defect, and don't show that it glows. A width is at half height, for a Gaussian. It takes one vibration along the line for all those in the cell, and so is narrower than they would give wherever soft and stiff ones both take part. A cross-section is for direct capture by many phonons alone, into one final structure, and is the coefficient over √(3kT/m), with the density-of-states mass. It leaves out capture through excited or hydrogen-like states, other vibrations, Auger capture and light, so a real one can be far larger. The carrier is taken to be in its band, though many oxides trap holes by themselves. A host's atom between the sites, with an empty site beside it, has sometimes just swung aside by about 1 Å, with its bonds whole. A small v is a vacancy.", "notes_with_values_in_HSE06_unless_they_name_another_method": ["Some of these results are doubtful; see the notes after them."], "band_gap_eV": {"HSE06": 5.59, "DD-r²SCAN": 6.65, "HISS": 6.62, "r²SCAN": 4.91}, "level_above_valence_band_eV": {"HSE06": 4.28, "DD-r²SCAN": 4.83, "HISS": 4.92, "r²SCAN": 3.71}, "distance_between_the_minima_u½Å": {"HSE06": 5.52, "DD-r²SCAN": 5.73, "HISS": 6.06, "r²SCAN": 5.18}, "longest_move_of_an_atom_Å": {"HSE06": 0.36, "DD-r²SCAN": 0.38, "HISS": 0.4, "r²SCAN": 0.34}, "part_of_each_relaxation_energy_from_ions_beyond_the_cell_eV": 0.2, "states": [{"charge": -2, "net_spin_μB": 1, "structure_in_HSE06": "One Pt lies 0.43 Å from a 4-fold site of Al, with 4 N at 2.06 to 2.52 Å and 1 Al at 2.66 Å.", "relaxation_energy_eV": {"HSE06": 0.93, "DD-r²SCAN": 1.03, "HISS": 1.09, "r²SCAN": 0.88}, "phonon_energy_meV": {"HSE06": 14, "DD-r²SCAN": 14, "HISS": 14, "r²SCAN": 15}, "Huang_Rhys_factor": {"HSE06": 52.0, "DD-r²SCAN": 60.0, "HISS": 65.0, "r²SCAN": 48.0}}, {"charge": -3, "net_spin_μB": 0, "structure_in_HSE06": "One Pt lies 0.57 Å from a 4-fold site of Al, with 4 N at 2.10 to 2.51 Å and 3 Al at 2.45 to 2.69 Å.", "relaxation_energy_eV": {"HSE06": 0.94, "DD-r²SCAN": 1.02, "HISS": 1.05, "r²SCAN": 0.92}, "phonon_energy_meV": {"HSE06": 18, "DD-r²SCAN": 18, "HISS": 18, "r²SCAN": 18}, "Huang_Rhys_factor": {"HSE06": 44.0, "DD-r²SCAN": 47.0, "HISS": 49.0, "r²SCAN": 42.0}}], "electron_capture": {"reaction": "Pt_Al(-2) + e⁻ → Pt_Al(-3)", "centre": "repulsive", "energy_released_eV": {"HSE06": 1.31, "DD-r²SCAN": 1.81, "HISS": 1.7, "r²SCAN": 1.2}, "barrier_on_the_curves_eV": {"HSE06": 0.07, "r²SCAN": 0.03}, "Marcus's_barrier_eV": {"HSE06": 0.04, "DD-r²SCAN": 0.15, "HISS": 0.09, "r²SCAN": 0.02}, "emitted_light_eV": {"HSE06": 0.37, "DD-r²SCAN": 0.79, "HISS": 0.65, "r²SCAN": 0.28}, "its_width_at_0_K_eV": {"DD-r²SCAN": 0.4, "HISS": 0.39}, "absorbed_light_that_frees_the_carrier_eV": {"HSE06": 2.24, "DD-r²SCAN": 2.84, "HISS": 2.79, "r²SCAN": 2.08}, "doubts_on_the_cross_section": "In r²SCAN the curves cross close to the minimum at which the coupling was taken, where a coupling that is linear in the move vanishes, so the cross-section may be off tenfold or more, mostly by being too small.", "direct_multiphonon_cross_section_at_300_K_cm²": {"HSE06": 1e-19, "DD-r²SCAN": 2.1e-21, "HISS": 8.7e-21, "r²SCAN": 1.6e-19}, "its_range_among_the_hybrids_in_decades": 1.7, "in_HSE06": {"coupling_eV_per_u½Å": 0.058, "coupling_taken_at": "Pt_Al(-2)", "Sommerfeld_factor_at_300_K": 0.00012, "coefficient_at_300_K_cm³_per_s": 2.1e-12, "cross_section_cm²": {"150 K": 2.8e-21, "450 K": 6e-19}, "its_activation_energy_near_300_K_eV": 0.12}}, "hole_capture": {"reaction": "Pt_Al(-3) + h⁺ → Pt_Al(-2)", "centre": "attractive", "energy_released_eV": {"HSE06": 4.28, "DD-r²SCAN": 4.83, "HISS": 4.92, "r²SCAN": 3.71}, "barrier_rests_on_an_extended_curve_in": "HSE06, DD-r²SCAN, HISS and r²SCAN", "barrier_on_the_curves_eV": {"HSE06": "over 2.5", "DD-r²SCAN": "over 2.5", "HISS": "over 2.5", "r²SCAN": "over 2.5"}, "Marcus's_barrier_eV": {"HSE06": "over 2.5", "DD-r²SCAN": "over 2.5", "HISS": "over 2.5", "r²SCAN": 2.19}, "emitted_light_eV": {"HSE06": 3.35, "DD-r²SCAN": 3.8, "HISS": 3.83, "r²SCAN": 2.82}, "its_width_at_0_K_eV": {"HISS": 0.44, "r²SCAN": 0.4}, "absorbed_light_that_frees_the_carrier_eV": {"HSE06": 5.23, "DD-r²SCAN": 5.86, "HISS": 5.97, "r²SCAN": 4.63}, "doubts_on_the_cross_section": "In HSE06 the capture releases over three times its relaxation energy, where one vibration gives far too little, and other routes usually take over. The coupling along the line is very weak, as it is where symmetry forbids it, so other vibrations, or a band just past the edge, may carry the capture. An attractive centre often captures much faster through its hydrogen-like states.", "direct_multiphonon_cross_section_at_300_K_cm²": {"HSE06": "under 1e-24", "DD-r²SCAN": "under 1e-24", "HISS": "under 1e-24", "r²SCAN": "under 1e-24"}, "in_HSE06": {"coupling_eV_per_u½Å": 0.0023, "coupling_taken_at": "Pt_Al(-2)", "Sommerfeld_factor_at_300_K": 47.0}}, "agreement_between_methods": {"the_level_lies": {"in the gap's upper half": "HSE06, DD-r²SCAN, HISS and r²SCAN"}, "the_lower_barrier_on_the_curves_is": {"the electron's": "HSE06, DD-r²SCAN, HISS and r²SCAN"}, "the_electron's_capture_is": {"inverted": "HSE06, DD-r²SCAN, HISS and r²SCAN"}, "the_hole's_capture_is": {"inverted": "HSE06, DD-r²SCAN, HISS and r²SCAN"}, "range_of_λ_among_the_hybrids_as_percent_of_its_mean": 13}, "atoms_in_HSE06": {"orbital_that_takes_the_carrier": "By Löwdin's projections at x = 0.5 and one k-point, which can make like atoms differ, it has 56% on Pt1 (mostly d), 12% on N3 (mostly p), 7% on N2 (mostly p) and 6% on N1 (mostly p), and 1% on the half of the atoms that is furthest from the defect.", "bonds_and_near_distances_that_change_most_Å_from_-2_to_-3": ["Al3–N2 2.710 → 2.343", "Al1–Pt1 2.785 → 2.454", "N3–Pt1 2.179 → 2.504", "Al3–N7 1.939 → 2.024", "Al2–N6 1.907 → 1.971", "Al1–N5 1.942 → 1.986"], "columns": "atom | place at x = 0, in Å from the defect's middle | move to x = 1, in Å | moments at x = 0 and 1, in μB | Bader charges likewise", "nearest_atoms": ["Pt1 | 0.00 0.00 0.00 | 0.22 0.08 0.28 | 0.61 0.00 | -0.03 -0.56", "N1 | 0.28 1.86 -0.85 | -0.06 -0.07 -0.09 | 0.06 0.00 | -2.18 -2.20", "N2 | 0.22 -0.40 2.12 | 0.00 -0.05 0.23 | 0.09 0.00 | -2.21 -2.26", "N3 | -1.50 -1.41 -0.72 | -0.02 0.03 -0.06 | 0.08 0.00 | -2.22 -2.35", "N4 | 1.98 -1.37 -0.75 | -0.01 -0.02 -0.03 | 0.00 0.00 | -2.35 -2.35", "Al1 | 0.22 1.42 2.38 | 0.00 0.00 -0.05 | 0.01 0.00 | 2.48 2.48", "Al2 | 1.83 2.38 -0.07 | -0.08 -0.11 0.02 | 0.01 0.00 | 2.48 2.48", "N5 | 0.23 1.47 4.33 | -0.01 0.03 -0.01 | 0.00 0.00 | -2.48 -2.48", "N6 | 1.83 4.19 -0.66 | -0.03 -0.05 0.00 | 0.00 0.00 | -2.48 -2.48", "Al3 | 0.23 -0.35 4.83 | -0.01 -0.01 -0.14 | 0.01 0.00 | 2.48 2.49", "N7 | 0.23 -0.35 6.77 | -0.01 -0.01 -0.05 | 0.00 0.00 | -2.48 -2.48"]}, "curves_in_HSE06": {"columns": "x | Q in u½Å | the cell's energy in eV above its own minimum, of Pt_Al(-2) | of Pt_Al(-3). Brackets mark a point that the curve leaves out, as one charge's electrons are changing their state there or before it, and a dash one that wasn't obtained.", "points": ["-1.52 | -8.36 | 2.641 | –", "-1.20 | -6.60 | 1.456 | (2.755)", "-0.86 | -4.72 | 0.656 | 1.906", "-0.43 | -2.38 | 0.147 | 1.243", "0.00 | 0.00 | 0.000 | 0.745", "0.25 | 1.38 | 0.047 | 0.475", "0.50 | 2.76 | 0.191 | 0.236", "0.75 | 4.14 | 0.431 | 0.065", "1.00 | 5.52 | (0.731) | 0.000", "1.38 | 7.60 | (1.352) | 0.180", "1.68 | 9.24 | (2.143) | 0.631", "1.97 | 10.89 | (3.271) | 1.433", "2.26 | 12.49 | (4.759) | 2.639"]}, "host_crystal": {"primitive_cell_Å": ["3.1071 0.0000 0.0000", "-1.5536 2.6908 0.0000", "0.0000 0.0000 4.9789"], "supercell_matrix": [[-4, 0, 0], [1, -2, 2], [2, 5, 0]], "nearest_image_Å": 12.4, "means_over_directions_in_r²SCAN": {"optical_permittivity": 4.24, "static_permittivity": 8.23, "mean_longitudinal_optical_phonon_meV": 113}, "masses_of_one_band_and_valley_in_HSE06": {"electron": {"density_of_states": 0.3, "harmonic_mean": 0.3}, "hole": {"density_of_states": 1.6, "harmonic_mean": 0.64}}}, "notes_on_the_results": {"notes_with_values_in_HSE06_unless_they_name_another_method": ["In HSE06 and DD-r²SCAN the carrier changes its orbital on the defect between the minima. The curves keep to one orbital, so barriers beyond that change are less sure."]}, "run_times": ["HSE06 relaxation and search for lower electronic states in our DFT code, 3 runs (160 atoms): 17 to 52 s each on one H100.", "HSE06 in our DFT code: both charges' relaxations, the points of both curves, and the searches for lower electronic states (160 atoms): 136 s on one H100.", "HSE06 relaxation of the perfect supercell, and band edges in the primitive cell, in our DFT code (160 atoms): 16 s on one H200.", "HSE06 electron–phonon couplings with the band edges in our DFT code (160 atoms): 90 s on one H100.", "DD-r²SCAN in our DFT code: both charges' relaxations, the points of both curves, and the searches for lower electronic states (160 atoms): 197 s on one H100.", "DD-r²SCAN relaxation of the perfect supercell, and band edges in the primitive cell, in our DFT code (160 atoms): 19 s on one H100.", "HISS in our DFT code: both charges' relaxations, the points of both curves, and the searches for lower electronic states (160 atoms): 366 s on one H100.", "HISS relaxation of the perfect supercell, and band edges in the primitive cell, in our DFT code (160 atoms): 34 s on one H200.", "r²SCAN in our DFT code: both charges' relaxations, the points of both curves, and the searches for lower electronic states (160 atoms): 615 s on 32 vCPUs (AMD EPYC 9755).", "r²SCAN relaxation of the perfect supercell, and band edges in the primitive cell, in our DFT code (160 atoms): 27 s on 32 vCPUs (Intel Xeon)."]}